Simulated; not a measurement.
{"reaction": "[Hf(OH)₄(H₂O)₂] + C₃H₄O₄ ⇌ [Hf(C₃H₂O₄)(OH)₂(H₂O)₄]", "what": "Exchange of hydroxide, oxide or water for C₃H₄O₄, to give Hf(IV) with 1 × malonate, at a net charge of 0", "ligand": {"name": "malonate", "as_a_neutral_molecule": "C₃H₄O₄", "SMILES_without_its_movable_protons,_and_with_its_donors_numbered": "[O-:1]C(=[O:2])CC([O-:3])=[O:4]"}, "about": "An equilibrium in water at 25 °C and infinite dilution, of the sort that decides what wet etches, cleans and polishes dissolve and keep in solution. A complex here has one central atom, and is given in its lowest form found, with whatever number of bound waters that has. Ions and ligands are crossed to fill series, so many of these species would really precipitate, polymerise or react further, or form too slowly to be seen, and none of that is considered.", "series": ["Exchange of hydroxide, oxide or water for C₃H₄O₄, to give M(IV) with 1 × malonate, at a net charge of 0", "Exchange of hydroxide, oxide or water for L, with a charge of 0, to give Hf(IV) with 1 × L, at a net charge of 0", "Exchange of hydroxide, oxide or water for C₃H₄O₄, to give Hf(IV) with n × malonate, at a net charge of 0", "Exchange of hydroxide, oxide or water for C₃H₄O₄, to give Hf(IV) with 1 × malonate, at a net charge of q"], "method": {"solvent": "There are two models of the water, both inside a continuum. The fuller one gives each solute 12 explicit outer waters, beyond any that are bound to its centre. The other has no outer waters. The continuum has no hydrogen bonds, and hydrates small or highly charged ions too weakly, so without outer waters a reaction that neutralises charge is often too favourable by many powers of ten.", "structures": "The learned potential OrbMol-v2, with a cheap continuum and corrections from DFT, searched the number of bound waters, the donors, the protons' places, the shape and the conformation. The lowest forms were then relaxed in B3LYP-D4 by PySCF, in C-PCM water with SMD's radii, with def2-SVP on H to F, def2-TZVP on heavier atoms (less the main groups' f functions), and diffuse functions on N, chalcogens and halogens. They were ranked by their free energy in ωB97M-V, the main method, less 8 kJ/mol for each bound water, which is our estimate of its gain from outer waters. The lowest was given outer waters, as were any close second and any likely form with one or two more bound waters, which may last only among outer ones. The lowest of those was then taken, by that method and the potential's vibrations, or by DFT's own where those were in doubt. It's used in every method. The model with no outer waters uses the form from which that cluster was begun, which needn't be its own lowest. Except under its clusters, a species is described below as it is with no outer waters.", "outer_waters": "The learned potential searched about 250 arrangements of the outer waters on that form, and B3LYP-D4 relaxed the whole of the likeliest cluster in which the solute keeps its protons and ligands. Its vibrations are from one-sided differences of DFT's forces, less the potential's estimate of their anharmonic error. A solute X has the chemical potential of X(H₂O)₁₂, less that of (H₂O)₁₂ at a twelfth of the liquid's concentration. One minimum so stands for the liquid's many arrangements. Bound waters may come off as it relaxes, which leaves more than 12 outer ones, and those further ones are subtracted at water's own chemical potential. The solute's conformation isn't searched again among the waters, so it may keep an inner hydrogen bond that they would really open. A free ligand, or an ion with only water's ligands, usually has the mean of two or three independent searches. Any CCSD(T) value with outer waters is ωB97M-V's, plus what CCSD(T) changes in the reaction without them, in which each proton is for this counted as H₃O⁺ less H₂O. There is none if a species has another form among the waters.", "free_energies": "All methods share the terms for nuclear motion: a rigid rotor with B3LYP-D4's unscaled harmonic vibrations, from differences of its forces, with Grimme's free-rotor entropy for modes under about 100 cm⁻¹. Small imaginary wavenumbers, which waters' nearly free turns often give, count as real. The terms include the spin's multiplicity and the symmetry number, which for a complex and its clusters is that of its donors on the nearest ideal polyhedron, halved if it's chiral and its ligand isn't. A linear complex has the whole molecule's, if that is larger. Other forms, conformers and orbital degeneracy aren't counted. Solutes are at 1 mol/L, and water is the pure liquid.", "stand_ins": "So it searched again, with a closed-shell element standing in for the centre, for the outer waters of [Hf(OH)₄(H₂O)₂], and for the outer waters of [Hf(C₃H₂O₄)(OH)₂(H₂O)₃]. DFT relaxed both results with the real element, and the second was taken if it was clearly lower or a new form.", "open_forms": "Where one of the free ligand's lowest forms was closed by a hydrogen bond from an acidic OH, its open conformers were searched too, and the lowest was also given outer waters, unless it lay far higher.", "energies": "Final energies are single points by PySCF, in the def2-TZVPD basis with density fitting, in SMD's continuum of water at 25 °C, with SMD18's radii for Br and I and at least 2 Å for each metal. Elements past Kr have def2's scalar-relativistic core potentials, and there is no other relativity, no spin–orbit coupling and no counterpoise correction. The second continuum is C-PCM, with 1.2 times the van der Waals radii (1.32 Å for H, and at least 2.4 Å for metals) and no surface tensions. The values in a vacuum are on the same structures. There most ions with two or more negative charges don't bind their last electrons, which only the basis holds in. CCSD(T) is a composite estimate of its basis limit in a vacuum, with ωB97M-V's solvation energy added: Hartree–Fock in quadruple zeta, MP2's correlation extrapolated from triple and quadruple zeta (both by PySCF), and Psi4's DLPNO-CCSD(T) less its local MP2 in triple zeta, with its normal cut-offs, but for a tight one on pairs and looser ones on triples. The bases are jun-cc-pV(n+d)Z for H, B to F and Al to Cl, cc-pwCVnZ for the d block, and aug-cc-pwCVnZ less its highest diffuse shell for the heavier p block, with core potentials from Cu on. The d block's outer cores and the heavier p block's d shells are correlated, and other cores are frozen. On 14 small reactions of ours, the local approximation was 0.014 eV (0.6% of their mean size) from canonical CCSD(T) on average, and at most 0.04 eV (3%), and bound every complex a little too weakly.", "water": "With outer waters, a water molecule's chemical potential is the step from (H₂O)₁₂ to (H₂O)₁₃, by the means of about 16 searches of each. Without them, it's that of one molecule in the continuum, at 55.34 mol/L.", "properties": "Charges, spins and Wiberg's bond orders are of ωB97M-V's orbitals in SMD, in intrinsic atomic orbitals that are built on the free atoms' Hartree–Fock orbitals. The frontier levels are that calculation's too, where the lowest empty one is often a diffuse state, and the dipole is about the centre of mass.", "tests": "Of 464 species that were searched again with twice the starts, 13 came out over 14 kJ/mol lower with outer waters, which is 2.5 powers of ten in a constant, and 13 as much higher. The largest fall was 25 kJ/mol. Of 925 searches of outer waters on ions that had several, 1 ended over 25 kJ/mol above their middle one, or the lower of two. Such a stray is left out, but wouldn't be noticed in a complex with a ligand, which nearly always has only one. In 189 reactions with no outer waters, ωB97M-V/def2-QZVPPD was 2.9 kJ/mol from the main method on average (4.2% of their free energies' mean size). In 189 reactions with no outer waters, ωB97M-V by Psi4 was 0.9 kJ/mol from the main method on average (1.3% of their free energies' mean size).", "runs": "The runs below include those on rival forms, whose warnings needn't apply to the forms that are used."}, "results": [{"model": "with 12 outer waters", "equation": "[Hf(OH)₄(H₂O)₂] + C₃H₄O₄ ⇌ [Hf(C₃H₂O₄)(OH)₂(H₂O)₄]", "known_error": "We found too few measured constants of this sort to check it. As a rough guide, this is the check of our binding constants. Against 553 binding constants that were measured, or follow from measured constants, ωB97M-V's values with 12 outer waters were 2.5 powers of ten off on average (50% of their mean size), with a mean error of +1.8.", "scatter": "Independent searches of one solute's outer waters scatter by about 6 kJ/mol, which here is a standard deviation of about 1.3 in the value.", "log₁₀ K of exchange": {"ωB97M-V": 9.8, "PBE0-D3(BJ)": 5.7, "r²SCAN-D4": 8.6}, "agreement": "The 3 methods agree in sign, and span 4.1, or 42% of ωB97M-V's value. They share the structures and the model of the water, whose errors aren't in that spread."}, {"model": "with no outer waters", "equation": "[Hf(OH)₄(H₂O)₂] + C₃H₄O₄ ⇌ [Hf(C₃H₂O₄)(OH)₂(H₂O)₃] + H₂O", "known_error": "We found too few measured constants of this sort to check it. As a rough guide, this is the check of our binding constants. Against 553 binding constants that were measured, or follow from measured constants, ωB97M-V's values with no outer waters were 9.3 powers of ten off on average (185% of their mean size), with a mean error of +9.3.", "log₁₀ K of exchange": {"ωB97M-V": 9.3, "PBE0-D3(BJ)": 8.8, "r²SCAN-D4": 9.3, "LC-ωPBE-D3(BJ)": 9.1, "CCSD(T)": 8.7}, "agreement": "The 5 methods agree in sign, and span 0.6, or 6% of ωB97M-V's value. They share the structures and the model of the water, whose errors aren't in that spread.", "in_another_continuum": {"ωB97M-V in C-PCM": 8.0}}], "free_energy's_parts_kJ_per_mol": {"ωB97M-V energy in a vacuum": -50.8, "ωB97M-V SMD solvation": -30.0, "B3LYP-D4 nuclear motion, with spin and symmetry": 28.0, "total with no outer waters": -52.8, "ωB97M-V change to the model with outer waters": -3.0, "total with 12 outer waters": -55.9}, "species": [{"species": "[Hf(OH)₄(H₂O)₂]", "spin": "singlet", "coordination_number": 6, "shape": "distorted octahedral", "opposite_each_other": ["H₂O and OH", "H₂O and OH", "OH and OH"], "bonds_to_the_centre": [{"donor": "OH", "B3LYP-D4_lengths_Å": [2.021, 2.024, 2.038, 2.04], "ωB97M-V_bond_orders": [0.82, 0.81, 0.76, 0.76]}, {"donor": "H₂O", "B3LYP-D4_lengths_Å": [2.356, 2.368], "ωB97M-V_bond_orders": [0.29, 0.28]}], "ωB97M-V_charges_e": {"Hf": 1.69, "H₂O, on average": 0.17, "OH, on average": -0.51}, "most_positive_proton": {"on": "O", "ωB97M-V_charge_e": 0.435, "B3LYP-D4_bond_length_Å": 0.971}, "ωB97M-V_levels_eV": {"highest filled": -10.552, "lowest empty": 0.599}, "ωB97M-V_dipole_D": 15.72, "ωB97M-V_SMD_solvation_energy_kJ_per_mol": -217.2, "CCSD_T1_diagnostic": 0.015, "B3LYP-D4_zero_point_energy_kJ_per_mol": 253.5, "symmetry_number": 2, "searched": {"relaxations by the learned potential": 264, "constitutions ranked by DFT": 9, "forms that DFT began to relax": 6}, "other_forms": [{"form": "[Hf(OH)₄(H₂O)]", "spin": "singlet", "shape": "trigonal bipyramidal", "donors": {"OH": 4, "H₂O": 1}, "free_energy_above_it_with_no_outer_waters_kJ_per_mol": {"ωB97M-V": 10.7, "PBE0-D3(BJ)": 4.7, "r²SCAN-D4": 11.2, "LC-ωPBE-D3(BJ)": 7.1}}], "its_clusters_with_outer_waters": [{"hydrogen_bonds_given_to_the_outer_waters": 7, "hydrogen_bonds_taken_from_them": 5, "ωB97M-V_charge_on_them_e": 0.03, "B3LYP-D4_bonds_to_the_centre_Å": {"OH": [1.998, 2.036, 2.067, 2.097], "H₂O": [2.283, 2.369]}, "ωB97M-V_chemical_potential_less_that_with_no_outer_waters_kJ_per_mol": -18.2}, {"hydrogen_bonds_given_to_the_outer_waters": 8, "hydrogen_bonds_taken_from_them": 5, "ωB97M-V_charge_on_them_e": 0.0, "B3LYP-D4_bonds_to_the_centre_Å": {"OH": [2.013, 2.021, 2.071, 2.114], "H₂O": [2.293, 2.334]}, "ωB97M-V_chemical_potential_less_that_with_no_outer_waters_kJ_per_mol": -17.4}, {"hydrogen_bonds_given_to_the_outer_waters": 6, "hydrogen_bonds_taken_from_them": 4, "ωB97M-V_charge_on_them_e": 0.13, "B3LYP-D4_bonds_to_the_centre_Å": {"OH": [2.0, 2.057, 2.061, 2.087], "H₂O": [2.28, 2.326]}, "ωB97M-V_chemical_potential_less_that_with_no_outer_waters_kJ_per_mol": -18.5}]}, {"species": "C₃H₄O₄", "spin": "singlet", "the_ligands'_movable_protons_are_on": {"carboxyl O": 2}, "most_positive_proton": {"on": "O", "ωB97M-V_charge_e": 0.434, "B3LYP-D4_bond_length_Å": 0.977}, "ωB97M-V_most_negative_donor's_charge_e": -0.59, "ωB97M-V_levels_eV": {"highest filled": -10.992, "lowest empty": 0.852}, "ωB97M-V_dipole_D": 4.01, "ωB97M-V_SMD_solvation_energy_kJ_per_mol": -56.5, "CCSD_T1_diagnostic": 0.0157, "B3LYP-D4_zero_point_energy_kJ_per_mol": 200.4, "symmetry_number": 1, "searched": {"relaxations by the learned potential": 352, "constitutions ranked by DFT": 2, "forms that DFT began to relax": 8}, "other_forms": [{"form": "C₃H₄O₄", "spin": "singlet", "the_ligands'_movable_protons_are_on": {"carboxyl O": 2}, "conformation": "closed by a hydrogen bond from an acidic OH to another of its oxygens", "free_energy_above_it_with_no_outer_waters_kJ_per_mol": {"ωB97M-V": -3.6, "PBE0-D3(BJ)": -7.9, "r²SCAN-D4": -8.0, "LC-ωPBE-D3(BJ)": -5.3}}], "forms_compared_with_outer_waters": {"about": "Each is from its own search, and as DFT left it. Their free energies are by ωB97M-V and the learned potential's vibrations, and are unsure by about 10 kJ/mol. ", "forms": [{"form": "C₃H₄O₄", "spin": "singlet", "the_ligands'_movable_protons_are_on": {"carboxyl O": 2}, "free_energy_kJ_per_mol": 0}, {"form": "C₃H₄O₄", "spin": "singlet", "the_ligands'_movable_protons_are_on": {"carboxyl O": 2}, "conformation": "closed by a hydrogen bond from an acidic OH to another of its oxygens", "free_energy_kJ_per_mol": 7}]}, "its_clusters_with_outer_waters": [{"hydrogen_bonds_given_to_the_outer_waters": 2, "hydrogen_bonds_taken_from_them": 4, "ωB97M-V_charge_on_them_e": 0.11, "ωB97M-V_chemical_potential_less_that_with_no_outer_waters_kJ_per_mol": 4.6}, {"hydrogen_bonds_given_to_the_outer_waters": 2, "hydrogen_bonds_taken_from_them": 5, "ωB97M-V_charge_on_them_e": 0.05, "ωB97M-V_chemical_potential_less_that_with_no_outer_waters_kJ_per_mol": -3.6}, {"hydrogen_bonds_given_to_the_outer_waters": 2, "hydrogen_bonds_taken_from_them": 3, "ωB97M-V_charge_on_them_e": 0.13, "ωB97M-V_chemical_potential_less_that_with_no_outer_waters_kJ_per_mol": 4.9}]}, {"species": "[Hf(C₃H₂O₄)(OH)₂(H₂O)₃]", "spin": "singlet", "coordination_number": 7, "shape": "distorted pentagonal bipyramidal", "opposite_each_other": ["H₂O and OH"], "bonds_to_the_centre": [{"donor": "carboxyl O of C₃H₂O₄", "B3LYP-D4_lengths_Å": [2.145, 2.152], "ωB97M-V_bond_orders": [0.52, 0.49]}, {"donor": "OH", "B3LYP-D4_lengths_Å": [1.999, 2.046], "ωB97M-V_bond_orders": [0.86, 0.76]}, {"donor": "H₂O", "B3LYP-D4_lengths_Å": [2.295, 2.34, 2.343], "ωB97M-V_bond_orders": [0.33, 0.31, 0.31]}], "ωB97M-V_charges_e": {"Hf": 1.73, "C₃H₂O₄": -1.32, "H₂O, on average": 0.19, "OH, on average": -0.48}, "most_positive_proton": {"on": "O", "ωB97M-V_charge_e": 0.443, "B3LYP-D4_bond_length_Å": 0.971}, "ωB97M-V_levels_eV": {"highest filled": -10.036, "lowest empty": 0.566}, "ωB97M-V_dipole_D": 22.39, "ωB97M-V_SMD_solvation_energy_kJ_per_mol": -272.9, "CCSD_T1_diagnostic": 0.0158, "B3LYP-D4_zero_point_energy_kJ_per_mol": 399.9, "symmetry_number": 0.5, "searched": {"relaxations by the learned potential": 660, "constitutions ranked by DFT": 88, "forms that DFT began to relax": 12}, "other_forms": [{"form": "[Hf(C₃H₂O₄)(OH)₂(H₂O)₂]", "spin": "singlet", "shape": "octahedral", "donors": {"carboxyl O of C₃H₂O₄": 2, "H₂O": 2, "OH": 2}, "free_energy_above_it_with_no_outer_waters_kJ_per_mol": {"ωB97M-V": -10.5, "PBE0-D3(BJ)": -16.6, "r²SCAN-D4": -9.0, "LC-ωPBE-D3(BJ)": -16.7}}, {"form": "[Hf(C₃H₃O₄)(OH)₃(H₂O)₂]", "spin": "singlet", "shape": "octahedral", "donors": {"carboxyl O of C₃H₃O₄": 1, "OH": 3, "H₂O": 2}, "the_ligands'_movable_protons_are_on": {"carboxyl O": 1}, "free_energy_above_it_with_no_outer_waters_kJ_per_mol": {"ωB97M-V": 15.0, "PBE0-D3(BJ)": 8.7, "r²SCAN-D4": 13.1, "LC-ωPBE-D3(BJ)": 13.0}}], "B3LYP-D4_harmonic_wavenumbers_cm⁻¹": "16 41 64 78 83 99 111 130 142 152 163 183 185 191 203 208 222 238 246 282 287 305 315 328 355 388 405 407 428 448 507 548 557 558 575 592 621 648 715 806 967 973 982 1164 1292 1324 1391 1409 1560 1565 1568 1629 1656 3044 3160 3736 3738 3744 3816 3816 3822 3829 3838", "B3LYP-D4_atoms_Å": "Hf 0.000 0.000 0.000; O -2.059 0.552 0.237; C -2.887 0.697 1.220; O -4.063 1.041 1.053; C -2.360 0.457 2.627; C -1.443 -0.746 2.780; O -0.534 -0.911 1.875; O -1.561 -1.500 3.752; H -1.754 1.345 2.887; H -3.192 0.395 3.337; O 1.887 0.052 -1.382; O 0.114 -2.250 -0.437; O -0.627 0.080 -1.946; O 1.953 -0.568 1.164; O 0.466 1.882 0.486; H 1.746 -0.749 2.096; H 2.583 -0.617 -1.271; H -1.577 0.200 -2.078; H 1.358 2.206 0.667; H 0.519 -2.846 0.215; H 1.605 0.003 -2.311; H 2.687 0.068 1.166; H 0.431 -2.537 -1.309", "forms_compared_with_outer_waters": {"about": "Each is from its own search, and as DFT left it. Their free energies are by ωB97M-V and the learned potential's vibrations, and are unsure by about 10 kJ/mol. ", "forms": [{"form": "[Hf(C₃H₂O₄)(OH)₂(H₂O)₄]", "spin": "singlet", "shape": "dodecahedral", "donors": {"carboxyl O of C₃H₂O₄": 2, "H₂O": 4, "OH": 2}, "free_energy_kJ_per_mol": 0}, {"form": "[Hf(C₃H₂O₄)(OH)₂(H₂O)₃]", "spin": "singlet", "shape": "pentagonal bipyramidal", "donors": {"carboxyl O of C₃H₂O₄": 2, "H₂O": 3, "OH": 2}, "free_energy_kJ_per_mol": 6}, {"form": "[Hf(C₃H₂O₄)(OH)₂(H₂O)₂]", "spin": "singlet", "shape": "octahedral", "donors": {"carboxyl O of C₃H₂O₄": 2, "H₂O": 2, "OH": 2}, "free_energy_kJ_per_mol": 11}]}, "its_clusters_with_outer_waters": [{"its_form_in_this_cluster": {"form": "[Hf(C₃H₂O₄)(OH)₂(H₂O)₄]", "spin": "singlet", "shape": "dodecahedral", "donors": {"carboxyl O of C₃H₂O₄": 2, "H₂O": 4, "OH": 2}}, "hydrogen_bonds_given_to_the_outer_waters": 9, "hydrogen_bonds_taken_from_them": 8, "ωB97M-V_charge_on_them_e": 0.01, "B3LYP-D4_bonds_to_the_centre_Å": {"carboxyl O of C₃H₂O₄": [2.151, 2.182], "OH": [2.08, 2.121], "H₂O": [2.265, 2.341, 2.364, 2.395]}, "ωB97M-V_chemical_potential_less_that_with_no_outer_waters_kJ_per_mol": -28.1}], "the_first_cluster's_B3LYP-D4_atoms_Å": "Hf 0.000 0.000 0.000; O -0.312 2.071 0.490; C 0.031 3.199 -0.026; O -0.778 4.127 -0.189; C 1.491 3.380 -0.399; C 2.125 2.212 -1.142; O 1.673 1.038 -0.941; O 3.091 2.427 -1.904; H 1.637 4.308 -0.963; H 2.051 3.476 0.549; O 1.882 -0.416 1.190; O -0.410 0.160 2.323; O -0.744 0.244 -1.927; O -2.305 0.316 0.258; O -0.732 -1.945 0.422; O 1.294 -1.567 -1.268; H 1.883 -1.161 1.844; H 2.732 -0.511 0.687; H -0.513 -0.715 2.760; H -1.214 0.668 2.584; H -0.069 0.169 -2.630; H -2.659 1.156 -0.154; H -2.870 -0.437 -0.024; H -0.205 -2.655 0.030; H 2.028 -1.101 -1.711; H 0.803 -2.035 -1.996; O 1.976 -2.614 2.790; H 2.477 -2.576 3.618; H 1.028 -2.725 3.041; O 3.562 -0.166 -2.729; H 3.497 0.800 -2.507; H 4.306 -0.256 -3.344; O -0.711 -2.509 2.989; H -0.847 -2.433 1.999; H -1.480 -2.970 3.355; O -3.190 2.674 -0.683; H -3.018 2.530 -1.645; H -2.449 3.255 -0.403; O -2.435 -1.635 -2.900; H -2.892 -1.996 -2.114; H -1.885 -0.897 -2.524; O 0.000 -2.717 -3.330; H -0.963 -2.495 -3.221; H 0.052 -3.666 -3.515; O 4.247 -0.964 -0.068; H 4.121 -0.722 -1.011; H 4.003 -1.912 -0.023; O 2.819 -3.453 0.208; H 2.203 -2.891 -0.308; H 2.564 -3.283 1.138; O 1.067 -0.213 -4.199; H 1.954 -0.200 -3.782; H 0.776 -1.142 -4.107; O -3.273 -2.208 -0.294; H -2.335 -2.282 0.042; H -3.832 -2.701 0.324; O -2.814 1.395 2.811; H -3.359 0.896 3.438; H -2.978 0.981 1.940; O -2.324 2.012 -3.191; H -2.931 1.481 -3.729; H -1.742 1.347 -2.728"}], "run_times": ["a search by a learned potential (OrbMol-v2, with a cheap continuum), with single points by B3LYP-D4 in C-PCM water in PySCF, 4 runs (3 to 29 atoms): 18 to 1,245 s each on 8 vCPUs (AMD EPYC).", "relaxation of the likeliest forms by B3LYP-D4 in C-PCM water, in PySCF, 3 runs (18 to 26 atoms): 242 to 1,154 s each on 8 vCPUs (AMD EPYC).", "a search by a learned potential (OrbMol-v2, with a cheap continuum), with single points and forces by B3LYP-D4 in C-PCM water in PySCF, 2 runs (11 to 21 atoms): 156 to 214 s each on 8 vCPUs (AMD EPYC).", "relaxation of the likeliest forms by B3LYP-D4 in C-PCM water, in PySCF, 3 runs (3 to 11 atoms): 17 to 144 s each on 4 vCPUs (AMD EPYC).", "vibrations by B3LYP-D4 in C-PCM water, in PySCF, 4 runs (3 to 12 atoms): 5 to 464 s each on 4 vCPUs (AMD EPYC).", "def2-TZVPD single points in PySCF, in four functionals in SMD water, and in ωB97M-V also in C-PCM and a vacuum, 15 runs (3 to 23 atoms): 11 to 1,840 s each on 4 vCPUs (AMD EPYC, Intel Xeon).", "vibrations by B3LYP-D4 in C-PCM water, in PySCF, 4 runs (15 to 23 atoms): 211 to 964 s each on 16 vCPUs (AMD EPYC, Intel Xeon).", "a search for forms with more bound waters by a learned potential (OrbMol-v2, with a cheap continuum), with single points by B3LYP-D4 in C-PCM water in PySCF, 2 runs (21 to 26 atoms): 94 to 96 s each on 8 vCPUs (AMD EPYC).", "a search of outer waters by a learned potential (OrbMol-v2, with a cheap continuum), 12 runs (47 to 62 atoms): 575 to 1,776 s each on 32 vCPUs (AMD EPYC, Intel Xeon).", "relaxation with outer waters by B3LYP-D4 in C-PCM water, in PySCF, 16 runs (47 to 59 atoms): 398 to 1,532 s each on 16 vCPUs (AMD EPYC, Intel Xeon).", "a search of outer waters by a learned potential (OrbMol-v2, with a cheap continuum), with a closed-shell stand-in for the centre, 6 runs (51 to 62 atoms): 645 to 2,064 s each on 32 vCPUs (AMD EPYC, Intel Xeon).", "vibrations with outer waters by B3LYP-D4 in C-PCM water, in PySCF, 13 runs (47 to 62 atoms): 1,506 to 3,090 s each on 32 vCPUs (AMD EPYC, Intel Xeon).", "def2-TZVPD single points in PySCF, in three functionals in SMD water, 9 runs (47 to 51 atoms): 655 to 1,152 s each on 16 vCPUs (AMD EPYC, Intel Xeon).", "a search by a learned potential (OrbMol-v2, with a cheap continuum), with single points and forces by B3LYP-D4 in C-PCM water in PySCF, 2 runs (26 to 29 atoms): 597 to 860 s each on 16 vCPUs (AMD EPYC).", "relaxation of the likeliest forms by B3LYP-D4 in C-PCM water, in PySCF (29 atoms): 350 s on 16 vCPUs (AMD EPYC).", "def2-TZVPD single points in PySCF, in four functionals in SMD water, and in ωB97M-V also in C-PCM and a vacuum, 2 runs (26 to 29 atoms): 690 to 823 s each on 8 vCPUs (AMD EPYC).", "def2-TZVPD single points in PySCF, in three functionals in SMD water, 3 runs (56 to 62 atoms): 809 to 1,359 s each on 32 vCPUs (AMD EPYC, Intel Xeon).", "relaxation with outer waters by B3LYP-D4 in C-PCM water, in PySCF, 2 runs (62 atoms): 871 to 1,254 s each on 32 vCPUs (AMD EPYC)."]}